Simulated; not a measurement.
{"formula": "TiMn2GaC2", "space_group": "P6_3/mmc", "property": "orbital make-up of the electronic states", "method": {"name": "r²SCAN, with Löwdin's projections of the states", "program": "our DFT code", "known_error": "In our tests on 61 crystals, our DFT code and VASP agreed within 0.05 eV on a centre and 1 point on a share nine times in ten, but another choice of orbitals often changes a share by 10 to 60% of itself, and typically moves a centre by 0.1 eV, or by 0.3 for an early metal's d and 0.7 for a metal's p."}, "notes": ["Our DFT code projects the states on free atoms' orbitals, made orthogonal by Löwdin's method, and our own script averages over energy, so counts and shares are approximate.", "A shell's centre is the mean energy of the middle 80% of its filled states, over all its element's atoms, and its marks are the means around their 10% and 90% points. Its count includes its share of the bonds, so a formally empty shell has one too.", "Energies are from the Fermi level, and states are counted down to −12 eV, or −17 for Ti 3d, Ga 4s, Ga 4p and C 2p. A shell may have gaps between its marks, so its centre is a mean and needn't be a level. Weight in a distant band can pull a mark far out, and the centre too.", "Densities of states are of both spins, and are converged to about 5%, except beside narrow peaks and in dips. Those at the Fermi level are averaged over about 0.1 eV, so beside a steep edge they take in its tail.", "The rest of the states lies in shells that aren't named, such as most elements' outer s, or in no orbital, as between the atoms. Most metals' empty p shells aren't projected on, so their neighbours' counts and shares take in part of that weight.", "The remaining notes are on the crystal's structure and ground state.", "r²SCAN can give a metal moments that are too large, or that the real one lacks, and can choose the wrong order."], "structure": {"cell": {"a": 2.962, "c": 17.343}, "sites": [["Ti", "2a", 0, 0, 0], ["Mn", "4f", "1/3", "2/3", 0.1317], ["Ga", "2b", 0, 0, 0.25], ["C", "4f", "1/3", "2/3", 0.5761]], "relaxed_in": "r²SCAN", "starting_structure": "a calculated one, made by putting other elements into a structure from the Materials Project or the Crystallography Open Database and relaxing it with the learned potential PET-OMat"}, "values": {"filled_shells": {"Ti 3d": {"electrons_per_atom": 2.9, "centre_eV": -3.63, "lower_mark_eV": null, "upper_mark_eV": -0.7}, "Mn 3d": {"electrons_per_atom": 5.6, "centre_eV": -3.11, "lower_mark_eV": -5.5, "upper_mark_eV": -1.0}, "Ga 4s": {"electrons_per_atom": 1.2, "centre_eV": -6.7, "lower_mark_eV": -9.7, "upper_mark_eV": -3.0}, "Ga 4p": {"electrons_per_atom": 2.3, "centre_eV": -3.69, "lower_mark_eV": null, "upper_mark_eV": -1.1}, "C 2p": {"electrons_per_atom": 3.4, "centre_eV": -4.58, "lower_mark_eV": -6.4, "upper_mark_eV": -2.4}}, "states_at_the_fermi_level_per_eV_per_atom": 0.4, "mean_states_per_eV_per_atom_in_ranges_from_the_fermi_level": {"−1.5 to 0 eV": 0.37, "−0.3 to 0 eV": 0.33, "0 to 0.3 eV": 0.39, "0 to 1.5 eV": 0.58}, "shares_at_the_fermi_level_percent": {"Mn 3d": 58, "Ti 3d": 26, "C 2p": 7, "Ga 4p": 5, "the rest": 3}, "states_at_the_fermi_level_per_eV_per_atom_of_its_element": {"Ti 3d": 0.63, "Mn 3d": 0.69, "Ga 4s": 0.011, "Ga 4p": 0.13, "C 2p": 0.081}}, "ground_state": {"method": "r²SCAN", "program": "our DFT code", "energy_above_hull_meV_per_atom": 0, "magnetic_order": "antiferromagnetic"}, "notes_on_the_results": {"notes": ["Part of Ti 3d lies far down, among the s bands, which pull its lower mark down to −9.2 eV, so that isn't given as a value.", "Part of Ga 4p lies far down, among the s bands, which pull its lower mark down to −8.5 eV, so that isn't given as a value.", "Within 1.5 eV of the Fermi level the density of states, per eV and atom and averaged over about 0.1 eV, is highest (0.98) at +1.45 eV. Within 1.5 eV of the Fermi level it is lowest (0.24) at −0.55 eV."]}, "run_times": {"this_property": ["Our DFT code, r²SCAN single point with density of states (12 atoms, 588 k-points, 2,500-point k-mesh for the density of states, spin-polarised): 42 s on 16 vCPUs (AMD EPYC)."]}}